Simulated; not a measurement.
{"formula": "Be4B", "space_group": "P4/nmm", "property": "a first look at the mean thermal expansion and, from orthorhombic up, each axis's", "method": {"name": "quasi-harmonic phonons in a learned potential, starting from the crystal as relaxed in r²SCAN", "program": "the learned potential PET-OMAD", "settings": {"potential": "PET-OMAD"}, "run_in": "PET-OMAD", "by_quantity": ["bulk modulus: PET-OMAD, Reuss's bound at 300 K, on a structure that the potential relaxed and DFT didn't", "Grüneisen parameter: PET-OMAD, quasi-harmonic to first order, on a structure that the potential relaxed and DFT didn't, at 300 K", "heat capacity: PET-OMAD, quasi-harmonic to first order, at constant pressure, on a structure that the potential relaxed and DFT didn't, at 300 K", "linear thermal expansion: PET-OMAD, quasi-harmonic to first order, on a structure that the potential relaxed and DFT didn't, at 300 K; a mean over directions", "mean linear thermal expansion: PET-OMAD, quasi-harmonic to first order, on a structure that the potential relaxed and DFT didn't; a mean over directions"], "in_general": "The potential, not DFT, relaxes the crystal, whose phonons are calculated with it pulled and pushed. Grüneisen's relation gives the expansion, at the volume of 0 K. A potential's phonons can change erratically with strain. Which axis expands most is often wrong. The potential gives the forces and stresses. Our own scripts relax the crystal and take its compliance and force constants by finite differences, phonopy interpolates those, and the scripts sum over the modes.", "caveats": ["In our test PET-OMAD ranked the axes rightly for only 11 of 22 crystals. It leaves out electrons, spins, defects, melting and other changes of phase, and any anharmonicity beyond the modes' shift with strain.", "This first-order formula was chosen here over the full quasi-harmonic one because it matched measured expansions better, and this crystal may have been among those compared."]}, "caution": "Some of these results are doubtful; see the notes after them.", "structure": {"origin_choice": 2, "cell": {"a": 3.349, "c": 6.998}, "sites": [["Be", "2a", 0.75, 0.25, 0], ["Be", "2c", 0.25, 0.25, 0.4809], ["Be", "4f", 0.75, 0.25, 0.3051], ["B", "2c", 0.25, 0.25, 0.1693]], "relaxed_in": "r²SCAN", "starting_structure": "a measured one from the Crystallography Open Database"}, "values": {"mean_linear_thermal_expansion_at_300_K_by_a_learned_potential_in_10⁻⁶/K": 13.1, "mean_linear_thermal_expansion_from_300_to_1000_K_by_a_learned_potential_in_10⁻⁶/K": 17.7, "mean_Grüneisen_parameter_at_300_K_by_a_learned_potential": 1.49, "thermal_pressure_coefficient_at_300_K_by_a_learned_potential_in_MPa/K": 4.87, "Reuss_bulk_modulus_at_300_K_by_a_learned_potential_in_GPa": "122.1 (and 131.9 at 0 K without vibrations)", "heat_capacity_at_constant_pressure_at_300_K_by_a_learned_potential_in_J/(K·mol_of_atoms)": 16.0, "thermal_expansion_along_a_at_300_K_by_a_learned_potential_in_10⁻⁶/K": 13.6, "thermal_expansion_along_b_at_300_K_by_a_learned_potential_in_10⁻⁶/K": 13.6, "thermal_expansion_along_c_at_300_K_by_a_learned_potential_in_10⁻⁶/K": 12.0}, "notes_on_the_results": {"notes": ["Thermal expansion, quasi-harmonic to first order, in the learned potential PET-OMAD, which learned PBEsol. The potential itself relaxed the crystal, to 7.80 Å³ per atom, and every value here is for that structure, which DFT didn't relax. The phonons are on a dense mesh, with the crystal pulled and pushed a little. The axes are those of its cell in P4/nmm, with a = 3.34 and c = 7.00 Å. The values along them are very unsure: the length of our pulls alone can part two equivalent directions by 10 × 10⁻⁶/K, as it did when hcp Zr was treated as orthorhombic. In our test PET-OMAD ranked the axes rightly for only 11 of 22 crystals. It leaves out electrons, spins, defects, melting and other changes of phase, and any anharmonicity beyond the modes' shift with strain.", "At 300 K the mean linear coefficient is 13.1 × 10⁻⁶/K: 13.6 across c and 12.0 along c. The mean coefficient is 2.2 at 100 K, 8.6 at 200 K, 15.6 at 400 K, 17.1 at 500 K, 18.5 at 700 K and 19.4 at 1000 K, and averages 17.7 from 300 to 1000 K. The modes and the stiffness are kept as at 0 K, so a real crystal's coefficient usually rises further when hot.", "At 300 K the coefficient is the mean Grüneisen parameter, 1.49, times the heat capacity, 3.27 J/(K cm³), over three times the bulk modulus, 124.0 GPa by Reuss's bound, all at the volume that zero-point motion gives at 0 K. The first two multiply to the thermal pressure coefficient, by which the pressure rises at fixed volume: 4.87 MPa/K.", "The lowest third of the modes, at 310 cm⁻¹ on average and with 90% of their kinetic energy on Be, have a Grüneisen parameter of 1.59, and add 6.1 × 10⁻⁶/K to the mean coefficient. For the middle third (494 cm⁻¹, 79% on Be) those are 1.50 and 4.4, and for the highest (705 cm⁻¹, 71% on Be) 1.27 and 2.5.", "If the cell were held, the thermal pressure would grow by 4.97 across c and 4.67 along c, in MPa/K. The compliances that turn that into strain, at the volume of 0 K, are S₁₁ + S₁₂ = 3.56, S₁₃ = −0.88 and S₃₃ = 4.44 per TPa.", "Zero-point motion changes the static crystal's volume by +2.12%, and warming to 300 K by a further +0.51%. That takes the bulk modulus from the static crystal's 131.9 GPa to 122.1. The heat capacity at 300 K is 15.7 J/(K·mol of atoms) at constant volume, and 16.0 at constant pressure."], "on_the_method": {"caveats": ["The phonons are on a dense mesh, with the crystal pulled and pushed a little. The axes are those of its cell in P4/nmm, with a = 3.34 and c = 7.00 Å. The values along them are very unsure: the length of our pulls alone can part two equivalent directions by 10 × 10⁻⁶/K, as it did when hcp Zr was treated as orthorhombic."]}}, "run_times": {"this_calculation": ["The learned potential PET-OMAD, relaxation (10 atoms): 13 s on 4 vCPUs (AMD EPYC).", "The learned potential PET-OMAD, relaxation, and quasi-harmonic phonons in supercells (10-atom unit cell): 2.2 min on 4 vCPUs (AMD EPYC).", "Together these used 9.7 vCPU-minutes."]}}